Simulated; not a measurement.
{"formula": "CrCoSi", "space_group": "Pnma", "property": "magnetocrystalline anisotropy and orbital moments", "method": {"name": "r²SCAN with spin–orbit coupling, by second variation with a local stand-in for r²SCAN's exchange–correlation kernel in the spins' response", "program": "dft", "known_error": "Our tests hardly cover such a crystal, and so don't give its error."}, "notes": ["Orbital moments are means over a site's atoms, within atomic spheres, in second variation, and positive where parallel to the atom's spin.", "The finest k-mesh has 864 points, with 88 empty bands and a smearing of 0.05 eV.", "The anisotropy is for 0 K, and includes the dipolar energy. We haven't tested the orbital moments against measurements.", "The remaining notes are on the crystal's structure and ground state.", "In an intermetallic compound, boride, carbide or silicide of a transition metal, the gap in r²SCAN can be too wide as well as too narrow.", "r²SCAN can choose the wrong magnetic order, or give one to a crystal that really has none."], "caution": "Some of these results are doubtful; see the notes after them.", "structure": {"cell": {"a": 5.824, "b": 3.673, "c": 6.71}, "sites": [["Cr", "4c", 0.0205, 0.25, 0.1838], ["Co", "4c", 0.1485, 0.25, 0.5598], ["Si", "4c", 0.2716, 0.25, 0.8769]], "relaxed_in": "r²SCAN", "starting_structure": "a calculated one from the Materials Project"}, "values": {"anisotropy_constant_MJ_per_m3": 0.045, "anisotropy_energy_meV_per_magnetic_atom": 0.01, "easy_axis": "b", "hard_axis": "a", "direction_is_clear_of_the_known_error": false, "orbital_moments_μB": {"spins along b": {"Cr": -0.002, "Co": 0.011}, "spins along c": {"Cr": -0.003, "Co": 0.016}}}, "ground_state": {"method": "r²SCAN", "program": "dft", "energy_above_hull_meV_per_atom": 0, "magnetic_order": "antiferromagnetic"}, "notes_on_the_results": {"notes": ["In the calculated order, spins are opposed in all of the Cr–Cr pairs at 3.04 Å and in all at 3.08 Å. The real crystal's pattern can be another.", "These values may be far off, even in sign, since it is an insulator whose Cr has three d electrons, but doesn't lie in an octahedron of anions.", "Spin–orbit coupling is added to the collinear state by second variation. In r²SCAN the spin moments within atomic spheres are Cr ±2.72, Co ±0.31 μB. The magnetic atoms are taken to be those of Cr. Without spin–orbit coupling, and on a rough k-mesh, the gap is about 0.4 eV.", "The easiest direction comes out as b. Spins along c cost 0.0101 meV per magnetic atom more, and along a, the hardest, 0.1164. The barrier between the first two is K = 0.045 MJ/m³, to within about 0.031 from the k-points and their smearing. K is too near its error, so which direction is easier isn't settled.", "In meV per magnetic atom, the energy along c less that along b is made of −0.0205 from spin–orbit coupling in second variation and +0.0306 from the dipolar fields of every atom's moment, an anion's too (without a sample's shape). Half the change in each element's spin–orbit energy is Cr −0.0128, Co −0.0062, Si −0.0003. That splits what two elements cause together equally between them, and would add up to the first part if second order were exact."]}, "run_times": {"this_property": ["r²SCAN single point with force-theorem magnetic anisotropy (12 atoms, 108 k-points, spin-polarised): 2.0 min on 4 vCPUs (AMD EPYC).", "r²SCAN single point with force-theorem magnetic anisotropy (12 atoms, 108 k-points, 864-point k-mesh for the non-self-consistent bands, spin-polarised): 1.7 min on 16 vCPUs (AMD EPYC).", "pymatgen, Ewald sums of magnetic dipoles: 2 s on 4 vCPUs (Intel Xeon).", "Together these used 35 vCPU-minutes."]}}